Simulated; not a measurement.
{"formula": "LaMg4Ru", "space_group": "Pmma", "property": "plasma frequency and Fermi velocity", "method": {"name": "r²SCAN", "program": "The DFT code and BoltzTraP2 26.3.1", "known_error": "In our tests on 28 metals, its plasma frequencies missed the measured ones by 13% in the median and were mostly too high, most of all in the magnets Fe and FeSn, at 1.7 and 2.6 times the measured."}, "notes": ["BoltzTraP2 interpolated the bands from 858 irreducible k-points. The sums over the Fermi surface are at 300 K, without spin–orbit coupling. The plasma frequency is Drude's, unscreened. All electrons are taken to have one mean free path λ, which isn't calculated. Correlations that make electrons heavier are left out."], "structure": {"cell": {"a": 8.477, "b": 4.526, "c": 7.33}, "sites": [["La", "2e", 0.25, 0, 0.4353], ["Mg", "2a", 0, 0, 0], ["Mg", "2f", 0.25, 0.5, 0.0355], ["Mg", "4j", 0.0588, 0.5, 0.7072], ["Ru", "2e", 0.25, 0, 0.7601]], "relaxed_in": "r²SCAN", "starting_structure": "a calculated one from the Alexandria database"}, "values": {"plasma_frequency_eV": 3.41, "rms_fermi_velocity_1e5_m_per_s": 4.15, "resistivity_times_mean_free_path_1e-16_ohm_m2": 18.8, "lowest_plasma_frequency_eV": 2.79, "highest_plasma_frequency_eV": 3.92, "resistivity_times_mean_free_path_along_best_axis_1e-16_ohm_m2": 14.7, "resistivity_times_mean_free_path_along_worst_axis_1e-16_ohm_m2": 27.7}, "ground_state": {"method": "r²SCAN", "program": "dft", "energy_above_hull_meV_per_atom": 2, "magnetic_order": "none"}, "notes_on_the_results": {"notes": ["The plasma frequency is 3.92 eV along b, 3.42 along c and 2.79 along a, with a root mean square of 3.41. On their own k-mesh, these sums have 0.60 states per eV and atom at the Fermi level.", "The resistivity times λ is 14.7 × 10⁻¹⁶ Ω m² along b, 18.2 along c and 27.7 along a, with a harmonic mean of 18.8."]}, "run_times": {"this_property": ["r²SCAN single point with band energies, 7 runs (12 atoms, 168 k-points): from 8 s (bands at 140 k-points) to 36 s (bands at 858 k-points) on 16 vCPUs (AMD EPYC), summing to 2.2 min.", "BoltzTraP2, band interpolation and Boltzmann transport, 4 runs (12 atoms, 6 bands): from 3 s (60 irreducible k-points) to 8 s (858 irreducible k-points) on 4 vCPUs (AMD EPYC), summing to 20 s.", "Together these used 37 vCPU-minutes."]}}